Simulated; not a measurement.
{"formula": "Fr2MnV2O6Br2", "space_group": "Cmm2", "property": "relaxed structure and formation energy", "method": {"name": "r²SCAN+U (U = 1.7 eV on Mn and 1 eV on V)", "program": "dft", "known_error": "On oxides and halides with a U in our tests, it missed measured formation enthalpies by 0.03 eV per atom and volumes by 1% on average."}, "notes": ["DFT took every step of the relaxation. No distortion of lower symmetry was looked for, except any that an order of spins or orbitals brings, so the crystal may be unstable against one.", "The values with spin–orbit coupling rest on a further run, with no atom moved and the spins started along c. All the others leave it out.", "The hull is built from a list of measured and predicted phases of these elements, in the same method. Most of those were relaxed by a learned potential and then loosely by DFT, which in a few left the potential's cell as it was.", "The energies of the metals with a U, and of O₂, F₂ and Cl₂, each have a shift that is fitted to measured formation enthalpies.", "A label such as O1 counts that element's sites, in the structure's order.", "Our list of phases has no other structure of this formula, so none was compared.", "Nearly all the compounds of Fr from which the hull is built are copies of like elements' compounds, so a missing competing phase is likelier than usual.", "Francium has no stable isotope, so this crystal is radioactive.", "Its gap is called direct or indirect in the zone of the magnetic cell, which is twice as large as the crystal's primitive cell and folds its bands.", "In our tests on oxides of divalent Mn or Ni, the gap in r²SCAN with a U was mostly too narrow, by up to 1.8 eV.", "r²SCAN+U can choose the wrong magnetic order, or give one to a crystal that really has none."], "values": {"formation_energy_eV_per_atom": -2.204, "energy_above_hull_meV_per_atom": 13, "band_gap_eV": 2.29, "gap_is_direct": false, "least_direct_gap_eV": 2.31, "density_g_per_cm3": 4.74, "volume_Å3_per_atom": 23.13, "magnetic_order": "antiferromagnetic", "kind_of_order_is_decided_in_this_method": true, "net_moment_μB_per_formula_unit": 0.0, "formation_energy_with_spin_orbit_eV_per_atom": -2.203, "band_gap_with_spin_orbit_eV": 2.26, "dimensions_of_bonding": 3, "is_polar": true, "nearest_neighbours_Å": {"V–O": 1.62, "Mn–O": 2.03, "Mn–Br": 2.59, "Fr–O": 3.26}, "neighbours": {"Fr": "7 O at 3.26 to 3.72 Å and 4 Br (1 at 3.71, 2 at 3.74 and 1 at 3.93 Å) [2 more O at 4.43 Å]", "Mn": "2 O at 2.03 Å (149° apart) and 4 Br (1 at 2.59, 2 at 2.84 and 1 at 3.38 Å) [MnO₂Br₄ octahedron, uneven bonds, angles 75 to 105°]", "V": "4 O (1 at 1.62, 1 at 1.67 and 2 at 1.79 Å) [VO₄ tetrahedron, uneven bonds]", "O1": "2 V at 1.79 Å (139° apart) and 2 Fr at 3.39 Å", "O2": "1 V at 1.67 Å, 1 Mn at 2.03 Å (V–O–Mn 145°) and 2 Fr at 3.72 Å", "O3": "1 V at 1.62 Å and 3 Fr (1 at 3.26 and 2 at 3.38 Å)", "Br1": "2 Mn at 2.59 and 3.38 Å (180° apart) and 4 Fr at 3.74 Å", "Br2": "2 Mn at 2.84 Å (178° apart) and 4 Fr (2 at 3.71 and 2 at 3.93 Å)"}, "shortest_distances_of_other_pairs_Å": {"V–V": 3.36, "Mn–V": 3.54}, "lowest_mixture_of_other_formulas": [{"formula": "MnV2O6", "space_group": "C2/m", "share_of_atoms": 0.692, "formation_energy_eV_per_atom": -2.333, "structure_is_from": "the Materials Project"}, {"formula": "FrBr", "space_group": "Pm-3m", "share_of_atoms": 0.308, "formation_energy_eV_per_atom": -1.956, "structure_is_by_analogy": true}], "energy_above_that_mixture_meV_per_atom": 13}, "structure": {"cell": {"a": 5.682, "b": 17.74, "c": 5.965}, "sites": [["Fr", "4e", 0, 0.3655, 0], ["Mn", "2a", 0, 0, 0.4853], ["V", "4e", 0, 0.1993, 0.4911], ["O", "4c", 0.25, 0.25, 0.3857], ["O", "4e", 0, 0.1106, 0.3956], ["O", "4e", 0, 0.2004, 0.7621], ["Br", "2a", 0, 0, 0.9194], ["Br", "2b", 0, 0.5, 0.477]], "relaxed_in": "r²SCAN+U (U = 1.7 eV on Mn and 1 eV on V)", "before_relaxation": {"source": "a guess, made by putting other elements into another crystal's structure, with its cell estimated from like compounds, by learned potentials and a fit to DFT's volumes", "space_group": "Cmm2", "cell": {"a": 5.715, "b": 17.787, "c": 6.003}, "sites": [["Fr", "4e", 0, 0.3654, 0], ["Mn", "2a", 0, 0, 0.4942], ["V", "4e", 0, 0.1999, 0.4928], ["O", "4c", 0.25, 0.25, 0.3792], ["O", "4e", 0, 0.1092, 0.4034], ["O", "4e", 0, 0.2031, 0.7683], ["Br", "2a", 0, 0, 0.9243], ["Br", "2b", 0, 0.5, 0.4735]]}}, "notes_on_the_results": {"notes": ["Through its 2 O and 4 Br, Mn shares corners with 4 Mn (Mn–Br–Mn 178 to 180°) and 2 V. Through its 4 O, V shares corners with 1 Mn and 2 V (V–O–V 139°). That count leaves out Fr.", "The formation energy is relative to bcc Fr (a calculated form, as the solid has never been made), Mn's fitted energy, V's fitted energy, O₂'s fitted energy and solid Br₂.", "The relaxed crystal is itself among the listed phases, one built by analogy with a form of Cs₂MnV₂O₆Br₂.", "Occupations of the d shells' natural orbitals, out of 1 for each spin, with U = 1.7 eV on Mn and 1 eV on V: Mn, majority 1.00, 0.99 × 3, 0.97 and minority 0.10, 0.07, 0.04, 0.03, 0.02; V, majority 0.39, 0.35, 0.32, 0.31, 0.29 and minority 0.38, 0.34, 0.31, 0.30, 0.28."]}, "run_times": {"relaxation_and_ground_state": ["r²SCAN+U single point, 7 runs (spin-polarised): from 69 s (13 atoms, 36 k-points, light settings) to 2.4 min (26 atoms, 18 k-points, light settings) on 4 vCPUs (Intel Xeon), summing to 11 min.", "r²SCAN+U single point, 5 runs (spin-polarised): from 18 s (26 atoms, 18 k-points, light settings) to 1.8 min (26 atoms, 96 k-points) on 16 vCPUs (Intel Xeon), summing to 4.6 min.", "r²SCAN+U relaxation (13 atoms, 36 k-points, spin-polarised, 7 steps): 83 s on 16 vCPUs (Intel Xeon).", "r²SCAN+U single point with band energies, 3 runs (26 atoms, spin-polarised): from 49 s (12 k-points, bands at 13 k-points) to 5.7 min (96 k-points, bands at 59 k-points) on 16 vCPUs (Intel Xeon), summing to 12 min.", "r²SCAN+U+SOC single point with band energies (26 atoms, 12 k-points, bands at 13 k-points): 5.4 min on 16 vCPUs (Intel Xeon).", "Together these used 6.9 vCPU-hours."]}}